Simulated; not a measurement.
{"formula": "ScHfNi10", "space_group": "Pmmm", "property": "Bader charges", "method": {"name": "r²SCAN, with Bader's analysis of the density", "program": "our DFT code", "known_error": "In our tests on over 100 crystals, our DFT code's and VASP's mean charges of an element differed by 0.01 e in the median, and by about 0.3 e at most, in perchlorates, where our DFT code's match a calculation with all the electrons."}, "notes": ["Sites are numbered by element in the order of the structure's list, and are given only where an element's atoms differ by 0.05 e or more.", "A Bader charge is not an oxidation state: in a salt it's usually smaller, and in an alloy it also counts how the atoms share the space.", "Our own script averages the atoms' charges, and gives any maximum of the density on a bond between two like atoms of a non-metal or metalloid to those atoms.", "Electrons between the atoms, as in an electride, count as an atom's unless the density has a maximum there.", "The values leave out spin–orbit coupling."], "caution": "The crystal's structure or ground state is in some doubt; see the notes after the results.", "structure": {"cell": {"a": 3.913, "b": 4.691, "c": 8.122}, "sites": [["Sc", "1a", 0, 0, 0], ["Hf", "1g", 0, 0.5, 0.5], ["Ni", "1d", 0.5, 0, 0.5], ["Ni", "1f", 0.5, 0.5, 0], ["Ni", "2q", 0, 0, 0.3342], ["Ni", "2r", 0, 0.5, 0.1677], ["Ni", "4v", 0.5, 0.2525, 0.2529]], "relaxed_in": "r²SCAN", "starting_structure": "a calculated one from the Alexandria database"}, "values": {"mean_charges_e": {"Sc": 1.67, "Hf": 1.81, "Ni": -0.35}, "charges_of_unlike_sites_e": {"Ni1": -0.3, "Ni2": -0.31, "Ni3": -0.41, "Ni4": -0.41, "Ni5": -0.31}, "mean_basin_volumes_Å3": {"Sc": 10.7, "Hf": 13.5, "Ni": 12.5}}, "ground_state": {"method": "r²SCAN", "program": "our DFT code", "energy_above_hull_meV_per_atom": 40, "magnetic_order": "ferromagnetic"}, "notes_on_the_results": {"notes": ["The remaining notes are on the crystal's structure and ground state.", "DFT often gives a metal weak moments that the real one lacks, so this one's may not be real."]}, "run_times": {"this_property": ["Our DFT code, r²SCAN single point with Bader charges (12 atoms, 600 k-points, spin-polarised): 97 s on 16 vCPUs (Intel Xeon)."]}}